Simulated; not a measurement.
{"material": "amorphous SiO₂/largely crystalline HfO₂ with an oxide layer of 50% Mg and 50% Nb, at 10.9×10¹⁴ cations/cm²", "family": "thinner and thicker dipole layers between amorphous silica and largely crystalline hafnia", "design": {"dopant": "Mg", "codopant": "Nb", "share": 50, "cations": 12}, "added_cations_1e14_per_cm2": {"Mg": 5.44, "Nb": 5.44}, "method": "Learned potentials made this structure. NEP89 quenched the two films, and PET-MAD relaxed them, and then, with every mass set to 25 u, melted the middle of the stack at 5000 K, held it at 3200 K for 4.5 ps, cooled it to 1400 K in 9 ps and then to 100 K, and relaxed it. r²SCAN at 500 eV (PAW, Γ point, dipole correction) then relaxed it for up to 12 steps, towards 0.12 eV/Å. Atoms tagged 0 stayed where the potentials put them, and those tagged 2 moved as one body. The undoped stacks' and crystalline oxides' values were calculated beforehand in the DFT code, with the same PAW files. A threshold shift is the vacuum step of a blank, which is the same stack with a layer of HfO₂, less this stack's. The blank's layer has as many cations as this one. What HSE06 adds to the blank is taken from a blank with eight. No cell was tested for whether bonds still join the silica to the hafnia.", "check_against_measurements": "At this dose the method failed its check. With La, Al and Y, mean shifts from the blank were 0.37 V off, where predicting no shift gives 0.29, though the three came out in the measured order. From the stack with no layer, which wasn't the check's zero, they were 0.20 V off. The measured values were interpolated or scaled from other doses, and the other elements and quantities are unchecked at this one. Measured with Mg alone, in other stacks: −0.2 V (Ritzenthaler et al., ICICDT 2015) and −0.5 V (Sato et al., VLSI Symposium 2008), both at unknown doses. No measured shift was compared for Nb.", "limits": "There is no silicon channel, gate metal or fixed charge, and the layer was put at the interface by hand. The potentials have no explicit long-range electrostatics. PET-MAD's energies favour large dipoles more than r²SCAN's do, so it probably exaggerates differences between layers. The slab's free faces can set its gap. The melt's height is fixed by an assumed volume for each oxide, which the added thickness mostly repeats.", "note": "This is one small glass. Its step scatters from glass to glass by 0.6 to 1.2 V, depending on the layer, so only the mean of many is a prediction. A state's shares are as the DFT code divides it among the atoms, and another division would give other shares.", "zero_of_the_shifts": "The blank only adds HfO₂ to HfO₂, which should shift nothing, yet its vacuum step lies 0.41 ± 0.05 V from that of the stack with no layer, for an unknown cause. So the zero of these shifts is unsure by about that much, and those from the blank were mostly more negative than the measured ones. This layer's mean shift is negative from the blank and positive from the stack with no layer, so the calculation doesn't show which way it moves a threshold.", "threshold_shift_of_all_cells_V": {"mean": -0.16, "standard_error": 0.075, "cells": 128, "mean_from_the_stack_with_no_layer": 0.25}, "r2SCAN": {"vacuum_step_hafnia_less_silica_eV": -1.653, "slab_gap_eV": 3.001, "highest_filled_state_shares": {"O": 0.93, "Si": 0.05, "Hf": 0.0, "Mg": 0.01, "Nb": 0.01}, "lowest_empty_state_shares": {"O": 0.31, "Si": 0.01, "Hf": 0.03, "Mg": 0.0, "Nb": 0.65}, "threshold_shift_V": -0.123, "largest_force_left_eV_per_angstrom": 0.107, "dopants": {"Mg": {"effective_coordination_number": 4.26, "oxygen_bond_angstrom": 2.02, "share_of_its_oxygens_on_Si": 0.27, "share_of_its_oxygens_on_Hf": 0.54}, "Nb": {"effective_coordination_number": 4.09, "oxygen_bond_angstrom": 1.875, "share_of_its_oxygens_on_Si": 0.17, "share_of_its_oxygens_on_Hf": 0.46}}, "Si_O_Si_bridges": 42, "oxygens_on_one_Si": 12, "O_O_bonds": 0}, "structure_from_the_learned_potentials": {"cell_angstrom": [10.5, 10.5, 30.0], "elements": "O Si O Si O O O O O O Si O Si O O O O Si O Si O O O Si O O Si O O O O Si Si Si O O Si O Si O O O O O O O Si Si Si O Si O Si Si O Si O O O O Si O Si Si O O O O O O Si O O Hf O O O O O O O Hf O O Hf O O Hf Hf Hf Hf O O O O O Hf O O O O O Hf O Hf Hf Hf O Hf O Hf Hf O O O Hf O Hf Hf O O O O Hf O O O O O O Hf O O Hf O O Hf O O Hf Hf O O O Mg O O Mg O Mg O O O Nb O O Nb O Nb O O Nb O Nb O O Mg O Mg Mg O O Nb O O O O", "tags": "100011000101101101011011100110011111000111001110001001111000010000000100112112122211122211122211212112212121122112112112212212222112221121122211111111111111111111111111111111111", "positions_angstrom": [[1.09, 3.146, 10.216], [8.499, 0.38, 6.281], [6.005, 5.307, 7.874], [9.253, 5.872, 6.816], [7.372, 2.057, 11.88], [7.0, 3.728, 9.744], [2.183, 1.842, 8.062], [8.112, 10.235, 7.724], [0.698, 2.908, 6.142], [6.237, 9.012, 9.233], [9.8, 2.844, 6.989], [0.105, 6.914, 10.233], [0.995, 1.966, 9.153], [5.594, 0.103, 7.255], [3.057, 3.873, 11.936], [9.267, 0.761, 10.803], [1.512, 9.627, 7.731], [6.78, 8.496, 10.687], [10.091, 1.973, 8.325], [9.357, 7.588, 9.507], [4.406, 3.959, 9.653], [7.318, 10.379, 5.269], [6.854, 1.0, 9.562], [4.355, 3.261, 11.155], [5.492, 9.415, 14.135], [7.854, 5.862, 5.984], [1.434, 7.113, 5.967], [0.472, 9.296, 11.65], [2.543, 8.211, 9.73], [1.994, 0.681, 5.701], [9.397, 4.352, 7.355], [10.359, 10.144, 10.472], [10.435, 7.201, 15.711], [1.684, 4.311, 11.181], [2.016, 7.233, 12.098], [5.618, 7.774, 11.539], [5.011, 2.874, 6.066], [5.503, 6.865, 5.766], [4.252, 7.87, 5.774], [8.031, 7.513, 10.428], [3.729, 7.126, 13.965], [1.183, 0.572, 10.024], [9.069, 6.907, 8.08], [4.816, 9.271, 5.058], [9.795, 9.15, 9.34], [2.153, 5.516, 10.177], [7.162, 3.64, 11.4], [2.5, 8.381, 8.122], [2.096, 2.129, 6.458], [8.59, 2.023, 6.259], [1.68, 7.006, 10.553], [5.71, 4.23, 5.485], [5.738, 3.947, 8.75], [7.94, 8.074, 16.3], [8.376, 4.484, 11.897], [7.648, 0.798, 10.971], [0.77, 4.731, 12.42], [1.685, 7.072, 7.586], [0.053, 6.23, 5.848], [9.991, 10.393, 5.975], [1.025, 9.971, 6.2], [4.158, 1.69, 11.002], [6.66, 10.376, 8.437], [6.28, 5.552, 6.272], [3.852, 8.416, 7.241], [5.303, 1.534, 5.184], [3.381, 3.003, 6.032], [5.571, 2.79, 7.611], [1.128, 8.597, 5.372], [0.638, 0.755, 16.616], [5.718, 0.02, 5.632], [2.946, 6.941, 5.281], [1.094, 5.735, 21.297], [8.414, 9.399, 19.563], [6.38, 9.271, 23.122], [8.052, 5.391, 21.278], [1.822, 8.992, 17.566], [6.377, 4.024, 23.123], [8.231, 3.368, 17.631], [8.13, 3.698, 24.934], [8.13, 8.949, 24.935], [4.628, 5.138, 23.417], [2.98, 0.253, 19.187], [4.581, 0.02, 21.295], [10.077, 1.525, 20.868], [9.878, 9.272, 23.119], [1.136, 1.256, 24.882], [8.128, 10.387, 23.409], [8.2, 4.248, 19.507], [3.01, 1.505, 20.787], [2.282, 6.988, 17.816], [9.882, 1.297, 22.928], [4.63, 1.256, 24.881], [2.876, 4.025, 23.124], [4.646, 5.347, 21.268], [0.976, 3.397, 17.45], [4.63, 10.386, 23.41], [7.868, 7.858, 20.717], [1.127, 3.696, 24.942], [1.094, 0.165, 21.234], [2.69, 8.07, 19.627], [6.379, 6.548, 22.932], [2.878, 7.802, 24.514], [1.438, 2.7, 20.723], [2.878, 2.549, 24.509], [3.034, 6.492, 20.869], [9.879, 2.551, 24.51], [10.303, 8.776, 16.132], [9.929, 2.11, 17.683], [1.124, 8.949, 24.936], [1.129, 5.136, 23.416], [9.738, 6.741, 20.833], [3.903, 6.453, 16.863], [2.881, 1.302, 22.922], [0.726, 6.362, 16.809], [1.436, 8.85, 13.312], [4.624, 3.696, 24.938], [6.207, 6.63, 20.711], [4.552, 9.308, 19.546], [9.882, 4.021, 23.123], [8.122, 1.259, 24.879], [8.181, 8.432, 17.847], [1.135, 6.508, 24.886], [1.127, 10.388, 23.408], [10.244, 8.432, 19.929], [2.883, 6.552, 22.929], [2.877, 9.276, 23.127], [9.878, 6.548, 22.932], [8.13, 6.508, 24.887], [6.092, 1.702, 15.617], [6.305, 1.325, 20.822], [6.377, 1.298, 22.923], [4.63, 8.945, 24.935], [6.38, 7.8, 24.514], [8.845, 6.86, 15.661], [6.426, 10.301, 19.42], [9.879, 7.804, 24.511], [8.702, 1.445, 16.166], [2.514, 5.514, 19.137], [6.377, 2.55, 24.507], [8.131, 5.138, 23.414], [4.629, 6.505, 24.891], [9.828, 0.5, 19.047], [4.723, 2.431, 20.403], [9.635, 3.936, 13.222], [7.224, 9.828, 11.534], [10.491, 10.336, 13.86], [3.002, 0.263, 10.897], [0.368, 2.839, 14.586], [6.003, 10.288, 15.752], [8.318, 0.172, 21.265], [3.03, 1.674, 16.047], [5.487, 7.556, 18.838], [7.212, 3.081, 15.914], [5.633, 3.871, 11.958], [8.128, 3.631, 14.509], [1.769, 3.105, 15.696], [4.525, 9.817, 17.138], [5.656, 6.21, 17.337], [9.772, 5.532, 19.294], [0.712, 7.162, 14.298], [2.801, 10.332, 16.604], [2.486, 9.586, 14.976], [9.764, 10.46, 15.493], [7.911, 9.508, 15.507], [6.067, 4.599, 16.45], [1.28, 9.588, 19.475], [6.438, 7.45, 16.176], [2.187, 5.788, 13.566], [0.992, 4.297, 19.513], [2.551, 4.569, 15.061], [3.164, 9.593, 12.399], [4.558, 8.407, 13.031], [7.745, 2.659, 20.627], [9.911, 3.029, 19.504], [6.562, 5.375, 18.987], [4.686, 7.925, 21.111]]}, "structure_after_r2SCAN": {"cell_angstrom": [10.5, 10.5, 30.0], "elements": "O Si O Si O O O O O O Si O Si O O O O Si O Si O O O Si O O Si O O O O Si Si Si O O Si O Si O O O O O O O Si Si Si O Si O Si Si O Si O O O O Si O Si Si O O O O O O Si O O Hf O O O O O O O Hf O O Hf O O Hf Hf Hf Hf O O O O O Hf O O O O O Hf O Hf Hf Hf O Hf O Hf Hf O O O Hf O Hf Hf O O O O Hf O O O O O O Hf O O Hf O O Hf O O Hf Hf O O O Mg O O Mg O Mg O O O Nb O O Nb O Nb O O Nb O Nb O O Mg O Mg Mg O O Nb O O O O", "tags": "100011000101101101011011100110011111000111001110001001111000010000000100112112122211122211122211212112212121122112112112212212222112221121122211111111111111111111111111111111111", "positions_angstrom": [[1.026, 3.244, 10.164], [8.499, 0.38, 6.281], [6.005, 5.307, 7.874], [9.253, 5.872, 6.816], [7.317, 2.03, 11.904], [6.978, 3.753, 9.789], [2.183, 1.842, 8.062], [8.112, 10.235, 7.724], [0.698, 2.908, 6.142], [6.235, 9.02, 9.247], [9.8, 2.844, 6.989], [0.112, 6.904, 10.228], [0.992, 2.01, 9.153], [5.594, 0.103, 7.255], [2.987, 3.62, 11.892], [9.255, 0.83, 10.778], [1.512, 9.627, 7.731], [6.778, 8.504, 10.702], [10.091, 1.973, 8.325], [9.356, 7.591, 9.515], [4.388, 3.936, 9.634], [7.318, 10.379, 5.269], [6.854, 1.014, 9.547], [4.329, 3.154, 11.096], [5.582, 9.46, 14.234], [7.854, 5.862, 5.984], [1.434, 7.113, 5.967], [0.462, 9.457, 11.759], [2.518, 8.224, 9.75], [1.994, 0.681, 5.701], [9.397, 4.352, 7.355], [10.355, 10.204, 10.511], [10.543, 7.474, 16.017], [1.674, 4.291, 11.245], [1.865, 7.34, 12.194], [5.607, 7.84, 11.596], [5.011, 2.874, 6.066], [5.503, 6.865, 5.766], [4.252, 7.87, 5.774], [8.021, 7.505, 10.43], [3.656, 7.26, 14.018], [1.174, 0.621, 10.033], [9.069, 6.907, 8.08], [4.816, 9.271, 5.058], [9.806, 9.16, 9.41], [2.223, 5.562, 10.366], [7.101, 3.619, 11.452], [2.5, 8.381, 8.122], [2.096, 2.129, 6.458], [8.59, 2.023, 6.259], [1.664, 7.043, 10.635], [5.71, 4.23, 5.485], [5.738, 3.947, 8.75], [8.042, 8.363, 16.703], [8.287, 4.433, 12.064], [7.64, 0.812, 10.955], [0.784, 4.733, 12.506], [1.685, 7.072, 7.586], [0.053, 6.23, 5.848], [9.991, 10.393, 5.975], [1.025, 9.971, 6.2], [4.23, 1.58, 10.871], [6.66, 10.376, 8.437], [6.28, 5.552, 6.272], [3.852, 8.416, 7.241], [5.303, 1.534, 5.184], [3.381, 3.003, 6.032], [5.571, 2.79, 7.611], [1.128, 8.597, 5.372], [0.695, 0.97, 16.904], [5.718, 0.02, 5.632], [2.946, 6.941, 5.281], [1.199, 5.954, 21.758], [8.536, 9.627, 20.008], [6.493, 9.513, 23.585], [8.164, 5.598, 21.721], [2.073, 9.251, 17.911], [6.491, 4.266, 23.587], [8.272, 3.503, 18.074], [8.244, 3.94, 25.398], [8.243, 9.191, 25.398], [4.741, 5.38, 23.88], [3.168, 0.43, 19.726], [4.724, 0.258, 21.804], [10.195, 1.757, 21.296], [9.992, 9.514, 23.582], [1.25, 1.498, 25.345], [8.242, 10.629, 23.872], [8.324, 4.443, 19.916], [3.14, 1.732, 21.254], [2.411, 7.24, 18.216], [9.995, 1.539, 23.391], [4.744, 1.498, 25.344], [2.989, 4.267, 23.587], [4.744, 5.567, 21.716], [0.921, 3.591, 17.619], [4.743, 10.628, 23.873], [7.976, 8.061, 21.12], [1.24, 3.938, 25.405], [1.207, 0.405, 21.691], [2.786, 8.285, 20.084], [6.492, 6.79, 23.395], [2.992, 8.044, 24.977], [1.569, 2.928, 21.13], [2.992, 2.791, 24.972], [3.119, 6.693, 21.307], [9.992, 2.793, 24.973], [10.453, 9.061, 16.402], [9.987, 2.276, 18.058], [1.238, 9.191, 25.399], [1.242, 5.378, 23.88], [9.84, 6.956, 21.279], [4.02, 6.641, 17.282], [2.995, 1.544, 23.385], [0.898, 6.687, 17.117], [1.431, 8.984, 13.425], [4.738, 3.938, 25.401], [6.322, 6.823, 21.165], [4.653, 9.494, 20.142], [9.995, 4.263, 23.586], [8.235, 1.501, 25.342], [8.336, 8.797, 18.223], [1.248, 6.75, 25.349], [1.241, 10.63, 23.872], [10.368, 8.644, 20.381], [2.997, 6.794, 23.393], [2.991, 9.518, 23.59], [9.992, 6.79, 23.395], [8.244, 6.75, 25.35], [6.247, 2.004, 15.741], [6.439, 1.547, 21.28], [6.49, 1.54, 23.386], [4.743, 9.187, 25.398], [6.493, 8.042, 24.977], [8.952, 7.134, 16.108], [6.516, 10.503, 19.903], [9.992, 8.046, 24.974], [8.778, 1.68, 16.496], [2.583, 5.752, 19.556], [6.49, 2.792, 24.97], [8.244, 5.38, 23.878], [4.742, 6.747, 25.354], [9.969, 0.701, 19.49], [4.861, 2.65, 20.872], [9.615, 4.011, 13.378], [7.268, 9.833, 11.522], [10.496, 10.443, 14.059], [2.972, 0.227, 10.902], [0.317, 2.824, 14.717], [6.098, 10.566, 15.733], [8.44, 0.386, 21.719], [3.022, 1.883, 16.154], [5.545, 7.764, 19.323], [7.356, 3.324, 16.25], [5.552, 3.802, 11.957], [8.303, 3.988, 14.913], [1.676, 3.224, 15.852], [4.621, 10.187, 17.031], [5.779, 6.42, 17.782], [9.878, 5.751, 19.73], [0.698, 7.357, 14.537], [2.876, 10.519, 16.67], [2.496, 9.721, 15.079], [9.853, 10.712, 15.717], [8.006, 9.734, 15.799], [6.228, 4.845, 16.883], [1.412, 9.826, 19.867], [6.55, 7.704, 16.676], [2.037, 5.954, 13.698], [1.084, 4.522, 19.923], [2.357, 4.73, 15.189], [3.183, 9.656, 12.486], [4.591, 8.496, 13.12], [7.916, 2.859, 21.077], [10.048, 3.233, 19.878], [6.694, 5.603, 19.435], [4.79, 8.134, 21.643]]}, "run_times": ["melt and quench of 2 cells with the learned potential PET-MAD, 64 runs (177 atoms): 2,523 to 6,088 s each on 4 vCPUs (AMD EPYC, Intel Xeon).", "r²SCAN relaxation, 128 runs (177 atoms): 108 to 919 s each on 16 vCPUs (AMD EPYC, Intel Xeon).", "HSE06 single point, 4 runs (177 atoms): 481 to 632 s each on 16 vCPUs (AMD EPYC)."]}